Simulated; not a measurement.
{"formula": "Na3La2ScSe6", "space_group": "C2/m", "property": "refractive index and optical absorption", "method": {"name": "r²SCAN+rVV10 by independent particles, moved to HSE06's gap, without excitons, local fields, phonons or spin–orbit coupling", "program": "dft", "known_error": "In our tests on 54 crystals with direct gaps over 1.2 eV, it missed the refractive index measured below the gap by 3% on average, while Abbe numbers were about a quarter too high, and absorption near the edge was often only half the measured."}, "notes": ["r²SCAN+rVV10 misplaces the f levels of La, so the transitions from or to them are unreliable.", "The onsets share the error of HSE06's gap. In our tests on 150 semiconductors to which it gave 1 to 4 eV, HSE06 missed the measured gap by 0.3 eV on average, and was up to about 1 eV too narrow in ionic ones.", "Coordinates of k are in the reciprocal axes of the conventional cell.", "The remaining notes are on the crystal's structure and ground state.", "The gap in r²SCAN+rVV10 is typically 20 to 30% too narrow, by our tests."], "values": {"refractive_index_at_long_wavelengths": 2.39, "electronic_permittivity": 5.73, "refractive_index_at_589_nm": 2.58, "refractive_index_at_589_nm_by_polarisation": {"perpendicular to the ab plane": 2.45, "along b": 2.64, "along a": 2.64}, "birefringence_at_long_wavelengths": 0.144, "birefringence_at_589_nm": 0.195, "abbe_number": 9.0, "onset_of_direct_absorption_at_1_per_μm_eV": 3.21, "onset_above_band_gap_eV": 0.53, "onset_of_direct_absorption_at_10_per_μm_eV": 3.36, "direct_absorption_at_589_nm_per_μm": 0, "efficiency_of_an_ideal_solar_cell_0.5_μm_thick_by_direct_absorption_percent": 2.6}, "structure": {"cell": {"a": 7.294, "b": 12.64, "c": 7.268, "beta": 109.67}, "sites": [["Na", "2a", 0, 0, 0], ["Na", "4g", 0, 0.332, 0], ["La", "4h", 0, 0.1665, 0.5], ["Sc", "2d", 0, 0.5, 0.5], ["Se", "4i", 0.2685, 0, 0.7321], ["Se", "8j", 0.2338, 0.3447, 0.7356]], "relaxed_in": "r²SCAN+rVV10", "starting_structure": "a calculated one from the Alexandria database"}, "ground_state": {"method": "r²SCAN+rVV10", "program": "dft", "energy_above_hull_meV_per_atom": 24, "magnetic_order": "none"}, "notes_on_the_results": {"notes": ["Every transition is moved up by 0.51 eV, which makes the least direct gap 2.95 eV, as in HSE06. The band gap in HSE06 is 2.68 eV, and without phonons nothing is absorbed between the two.", "The transition across r²SCAN+rVV10's least direct gap, at the zone-boundary point k = (0.5, 0.5, −0.5), is forbidden or nearly so: its Kane energy 2|p|²/m is under 0.01 eV. The first transition at that point whose mean Kane energy is 1 eV or more lies 0.39 eV higher.", "The polarisations' onsets lie close together: their spread, from where one reaches 1 per μm to where all do, is 0.08 eV.", "Up to 10 eV, the mean ε₂, smoothed by 0.1 eV, has peaks of 9.3 at 3.6 eV, 6.5 at 5.1 eV and 7.4 at 6.9 eV.", "Sunlight (AM1.5G) offers 4.2 mA/cm² above the band gap of 2.68 eV, of which a film 500 nm thick on a mirror, with no reflection at its front, absorbs 1.2 by direct transitions. With only the radiative loss of a perfect absorber with that gap, a film's efficiency would be 2.6%.", "Spin–orbit coupling, which is left out, narrows the band gap by 0.15 eV, but hardly changes the least direct one."]}, "run_times": {"this_property": ["HSE06 single point with band energies (12 atoms, 36 k-points, bands at 6 k-points): 33 s on 16 vCPUs (Intel Xeon).", "r²SCAN+rVV10 single point with independent-particle optics (12 atoms, 4×4×4 k-mesh, 165 bands, k·p interpolation between the k-points): 2.6 min on 4 vCPUs (Intel Xeon).", "r²SCAN+rVV10 single point with independent-particle optics (12 atoms, 4×4×4 k-mesh, 1 k-point for the optics, 51 empty bands): 51 s on 4 vCPUs (Intel Xeon).", "Together these used 23 vCPU-minutes."]}}